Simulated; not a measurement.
{"formula": "Sr4MgFe3O12", "space_group": "Im-3m", "property": "plasma frequency and Fermi velocity", "method": {"name": "r²SCAN+U (U = 2.5 eV on Fe)", "program": "The DFT code and BoltzTraP2 26.3.1", "known_error": "In our tests on 28 metals, its plasma frequencies missed the measured ones by 13% in the median and were mostly too high, most of all in the magnets Fe and FeSn, at 1.7 and 2.6 times the measured."}, "notes": ["BoltzTraP2 interpolated the bands from 47 irreducible k-points. The sums over the Fermi surface are at 300 K, without spin–orbit coupling. The plasma frequency is Drude's, unscreened. All electrons are taken to have one mean free path λ, which isn't calculated. Correlations that make electrons heavier are left out.", "These figures depend on the U, and this method can leave a real Mott insulator metallic.", "These are the figures of the magnetic order that is given, and can change much with that order.", "The remaining notes are on the crystal's structure and ground state.", "r²SCAN+U can choose the wrong magnetic order, or give one to a crystal that really has none."], "caution": "The crystal's structure or ground state is in some doubt; see the notes after the results.", "structure": {"cell": {"a": 7.712}, "sites": [["Sr", "8c", 0.25, 0.25, 0.25], ["Mg", "2a", 0, 0, 0], ["Fe", "6b", 0, 0.5, 0.5], ["O", "12d", 0.25, 0, 0.5], ["O", "12e", 0.2645, 0, 0]], "relaxed_in": "r²SCAN+U (U = 2.5 eV on Fe)", "starting_structure": "a calculated one from the Alexandria database"}, "values": {"plasma_frequency_eV": 2.83, "rms_fermi_velocity_1e5_m_per_s": 3.61, "resistivity_times_mean_free_path_1e-16_ohm_m2": 26.8, "spin_polarisation_of_current_percent": 56}, "ground_state": {"method": "r²SCAN+U", "program": "dft", "energy_above_hull_meV_per_atom": 25, "magnetic_order": "ferromagnetic"}, "notes_on_the_results": {"notes": ["The mean plasma frequency is 2.49 eV for the majority spin and 1.33 eV for the minority spin, which add in squares. In these sums the two spins have 0.06 and 0.20 states per eV and atom, with root-mean-square velocities of 6.49 and 1.95 × 10⁵ m/s. With one relaxation time, the current's spin polarisation is 56%, in favour of the majority spin.", "The remaining notes are on the crystal's structure and ground state.", "The crystal comes out as a metal with its U, which suits insulators: a U favours moments, and an order of charges or orbitals that would open a gap can be missed."]}, "run_times": {"this_property": ["r²SCAN+U single point with band energies, 3 runs (20 atoms, 8×8×8 k-mesh, spin-polarised): from 10 s (bands at 20 k-points) to 61 s (bands at 320 k-points) on 16 vCPUs (AMD EPYC), summing to 95 s.", "BoltzTraP2, band interpolation and Boltzmann transport, 2 runs (20 atoms, 12 bands): 8 s (20 irreducible k-points) and 8 s (47 irreducible k-points) on 4 vCPUs (AMD EPYC).", "Together these used 26 vCPU-minutes."]}}